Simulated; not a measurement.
{"series": "Selective deposition: Ni(dmap)₂ [bis(1-dimethylamino-2-propoxo)nickel], with no inhibitor, on two surfaces. The first is each member in turn, and the second is amorphous SiO₂ with 4.1 OH per nm²", "what_changes": "the first surface", "about": "These values are gathered from the members' own records, and the series may have further members that aren't given here. A pair of members is compared in the methods that have both. The methods disagree on it if two put it in opposite orders, each by more than any stated margin, and it's otherwise too close to tell if one is within that margin. Signs are counted likewise. A percentage is null where the mean size is within the margin. Agreement between methods doesn't show that they're right.", "quantities": [{"quantity": "log₁₀ of the precursor's uptake on the first surface over that on the second, at 250 °C", "methods_and_checks": ["Plane-wave PAW DFT, on periodic slabs. Learned potentials quenched any glass and proposed the poses and paths, and r²SCAN+rVV10 refined the lowest, so it gives the structures, bond lengths and charges. The other functionals' energies are single points on those structures, with hybrids only where the slab has a gap. A lower pose or path may exist, and only a few sorts of first reaction were searched. Rates are by transition-state theory, with the precursor at 10 Pa, and some vibrations only estimated. They can't exceed the collisions, so methods that reach that limit agree whatever their barriers. The precursor's uptake is how often an empty site gains it for at least a second. Where the bound molecule stays that long, every collision is assumed to count, less any that a calculated saddle before that state turns back. Otherwise it's the collisions times the chance of its likeliest reaction that leaves its central atom there. It has a range where a product can fall back or carry that atom off, or where the whole molecule, if it ignored its neighbours, would fill most sites but leaves within a second, as the further step that uses that state up takes a second or no time. Where r²SCAN+rVV10 has a by-product leave within that second, its calculated exit is the further step, and gives no range. A method that gives a member such a range has no value for it, so the tallies leave it out, and can overstate the agreement. An H that splits off on a metal is assumed not to return. rev-vdW-DF2 and optB88-vdW are close kin, so their agreement shows little. A star marks what is bound to the surface, and ·H a molecule or ligand that has taken up a hydrogen. This method's transition states missed our check against measurements: r²SCAN+rVV10 put 18 of 19, mostly of small molecules on silicon and metals, lower against the gas than experiments do, and was off by 0.38 eV on average (76% of their mean size, or 3.7 decades in a rate at 250 °C), and rev-vdW-DF2 by 0.30 eV (59%). A second check judged r²SCAN+rVV10's mean errors by pass marks that we fixed beforehand. Its measurements are mostly of small molecules, and its desorptions mostly of weakly bound ones, near 200 K. The 55 free-energy barriers to desorption from metals were 22% off, mostly too high, which passes, but is no better than guessing one value for all (rev-vdW-DF2 was 30% off, mostly too low, and misses). Without Au and Ag r²SCAN+rVV10's error is 32%, which would miss. The 31 on bare oxides and graphite were 18% off, which passes (rev-vdW-DF2 was 29% off, and misses). The 20 prefactors of desorption were 1.5 decades off, mostly too high, which only just passes, but is no better than guessing one value for all. The 16 free-energy barriers to a first reaction on metals were 26% off, mostly too low, which misses (rev-vdW-DF2 was 26% off, mostly too low, and misses). The 14 free-energy barriers to a layer's decomposition on metals were 51% off, mostly too high, which misses, and is no better than guessing one value for all (rev-vdW-DF2 was 50% off, and misses). The worst was four times too high, in a perfect layer that left its fragments no free site, and 3 more layers gave no value. The 10 chances that a precursor reacts at a collision were 4.2 decades off, too high in 8, which misses, and is no better than guessing one value for all (rev-vdW-DF2 was 4.0 decades off, too high in 8, and misses). About half of those references are our estimates from the dose that saturates a face, whereas the calculation is for its best site. The 12 chances that H₂ or CH₄ reacts at a collision with a metal were 1.6 decades off, too high in 12, which passes (rev-vdW-DF2 was 1.0 decades off, too high in 10, and passes). The 43 full layers' densities were 27% off, which misses. On metals the outcome was right for 42 of 43 molecules that react on heating, and 18 of 27 that leave whole, which misses. Another 5 of its slowest cases hadn't ended. No rate was checked for a precursor of Mo, Ru or Hf, on a native oxide, or for any precursor on a layer. Such calculations failed our test of whether they predict a measured selectivity. A kinetic rule, which we fixed beforehand, turned their energies into a call of growth on one surface, on the other, or with no selectivity. It was right for 22 of 50 published cases (44%), where always saying “no selectivity” is right for 25. Of the 25 selective cases it got 6 and had 3 backwards, and it called 9 of the other 25 selective. Where all the functionals agreed it was right for 19 of 38. On 24 further cases it got 11, as does that same guess. This tests the slabs, the energies and that rule together, and says nothing of any one energy's accuracy. The simpler comparisons of rates that are given here weren't tested themselves, and neither they nor the methods' agreement should be read as a forecast of whether or where a film grows. Each surface is one small, ideal patch, which is taken to stay as it is. A rate is that of the most reactive site that was found, however scarce, so a face with few such sites can seem as reactive as one with many. Steps, grain boundaries, dirt, later reactions, the precursor's decomposition in the gas and the growth of nuclei are left out, so a ratio of first steps' rates isn't a film's selectivity."], "members": [{"member": "Si(100)-(2×1), with one H on each dimer atom", "note": "By r²SCAN+rVV10, on H-terminated Si the precursor is taken up by reacting (Si–H* + Ni(dmap)₂ → Si–Ni(dmap)* + Hdmap), at about 10^-4 s⁻¹. On SiO₂ the precursor is taken up by reacting (O–H* + Ni(dmap)₂ → O–Ni(dmap)* + Hdmap), at about 10^4 s⁻¹. Its calculated uptake is at least tenfold faster on SiO₂ by all 4 methods. Its reaction on H-terminated Si has these doubts. The total spin changes on its way, and that crossing wasn't calculated. Its reaction on SiO₂ has these doubts. The total spin changes on its way, and that crossing wasn't calculated. Its top has no imaginary vibration among the atoms that were moved, so it's very flat, or needs more of the face to move. Our H-terminated Si(100) is taken to keep all its H, but a dimer's loss of H₂ costs only 2.2 eV on average in r²SCAN+rVV10. So a hot face has some bare dimers, whose reactions are left out, and can outweigh those that are given.", "r²SCAN+rVV10": -8.6, "rev-vdW-DF2": -9.3, "optB88-vdW": -7.5, "HSE06-D3(BJ)": -5.9}, {"member": "bare Cu(111)", "note": "By r²SCAN+rVV10, on Cu(111) the precursor binds by 2.2 eV and stays, and is assumed to be taken up at every collision, which is an upper limit, as any barrier on its way in is left out. On SiO₂ the precursor is taken up by reacting (O–H* + Ni(dmap)₂ → O–Ni(dmap)* + Hdmap), at about 10^4 s⁻¹. Its calculated uptake is within tenfold on the two by all 3 methods. It's over 1 s⁻¹ on both by all 3 methods. Its binding on Cu(111) has these doubts. The lowest pose, at -2.20 eV in r²SCAN+rVV10, has one of the molecule's own bonds open. It isn't taken as the bound molecule, as a reaction's path opens such a bond on its way. That can be easy, and a molecule that settles in that pose is held more firmly, and may face higher barriers, than is given. Its reaction on SiO₂ has these doubts. The total spin changes on its way, and that crossing wasn't calculated. Its top has no imaginary vibration among the atoms that were moved, so it's very flat, or needs more of the face to move. ", "r²SCAN+rVV10": 0.0, "rev-vdW-DF2": 0.1, "optB88-vdW": 0.0}, {"member": "bare Ru(0001)", "note": "By r²SCAN+rVV10, on Ru(0001) the precursor binds by 3.5 eV and stays, and is assumed to be taken up at every collision, which is an upper limit, as any barrier on its way in is left out. On Ru(0001) its bound state already has a bond far longer than in the gas, and so is partly reacted. On SiO₂ the precursor is taken up by reacting (O–H* + Ni(dmap)₂ → O–Ni(dmap)* + Hdmap), at about 10^4 s⁻¹. Its calculated uptake is within tenfold on the two by all 3 methods. It's over 1 s⁻¹ on both by all 3 methods. Its binding on Ru(0001) has these doubts. The bound molecule has a bond far longer than in the gas (Ni–N, by 115%), so it's only loosely called whole. Its binding, and the barriers that count from it, are those of a molecule that has already opened or partly come apart. Its reaction on SiO₂ has these doubts. The total spin changes on its way, and that crossing wasn't calculated. Its top has no imaginary vibration among the atoms that were moved, so it's very flat, or needs more of the face to move. ", "r²SCAN+rVV10": 0.0, "rev-vdW-DF2": 0.1, "optB88-vdW": 0.0}, {"member": "bare TiN(100)", "note": "By r²SCAN+rVV10, on TiN(100) the precursor binds by 2.9 eV and stays, and is assumed to be taken up at every collision, which is an upper limit, as any barrier on its way in is left out. On TiN(100) its bound state already has a bond far longer than in the gas, and so is partly reacted. On SiO₂ the precursor is taken up by reacting (O–H* + Ni(dmap)₂ → O–Ni(dmap)* + Hdmap), at about 10^4 s⁻¹. Its calculated uptake is within tenfold on the two by all 3 methods. It's over 1 s⁻¹ on both by all 3 methods. Its binding on TiN(100) has these doubts. The bound molecule has a bond far longer than in the gas (Ni–N, by 83%), so it's only loosely called whole. Its binding, and the barriers that count from it, are those of a molecule that has already opened or partly come apart. Its reaction on SiO₂ has these doubts. The total spin changes on its way, and that crossing wasn't calculated. Its top has no imaginary vibration among the atoms that were moved, so it's very flat, or needs more of the face to move. ", "r²SCAN+rVV10": 0.0, "rev-vdW-DF2": 0.1, "optB88-vdW": 0.0}], "agreement": {"margin": 1.0, "all methods": {"on_each_member's_sign": {"agree": 1, "disagree": 0, "too_close_to_tell": 3}, "on_each_pair's_order": {"agree": 3, "disagree": 0, "too_close_to_tell": 3}}, "rev-vdW-DF2 against r²SCAN+rVV10": {"on_each_member's_sign": {"agree": 1, "disagree": 0, "too_close_to_tell": 3}, "on_each_pair's_order": {"agree": 3, "disagree": 0, "too_close_to_tell": 3}, "mean_difference": -0.1, "mean_absolute_difference_as_percent_of_the_mean_size": 11.6, "mean_absolute_difference_in_changes_between_members_as_percent_of_their_mean_size": 9.3}, "optB88-vdW against r²SCAN+rVV10": {"on_each_member's_sign": {"agree": 1, "disagree": 0, "too_close_to_tell": 3}, "on_each_pair's_order": {"agree": 3, "disagree": 0, "too_close_to_tell": 3}, "mean_difference": 0.275, "mean_absolute_difference_as_percent_of_the_mean_size": 12.8, "mean_absolute_difference_in_changes_between_members_as_percent_of_their_mean_size": 12.8}}}, {"quantity": "the precursor's binding energy on the first clean surface less that on the second, in eV, which is negative where the first binds it more strongly", "methods_and_checks": ["Plane-wave PAW DFT, on periodic slabs. Learned potentials quenched any glass and proposed the poses and paths, and r²SCAN+rVV10 refined the lowest, so it gives the structures, bond lengths and charges. The other functionals' energies are single points on those structures, with hybrids only where the slab has a gap. A lower pose or path may exist, and only a few sorts of first reaction were searched. This method's transition states missed our check against measurements: r²SCAN+rVV10 put 18 of 19, mostly of small molecules on silicon and metals, lower against the gas than experiments do, and was off by 0.38 eV on average (76% of their mean size, or 3.7 decades in a rate at 250 °C), and rev-vdW-DF2 by 0.30 eV (59%). A second check judged r²SCAN+rVV10's mean errors by pass marks that we fixed beforehand. Its measurements are mostly of small molecules, and its desorptions mostly of weakly bound ones, near 200 K. The 55 free-energy barriers to desorption from metals were 22% off, mostly too high, which passes, but is no better than guessing one value for all (rev-vdW-DF2 was 30% off, mostly too low, and misses). Without Au and Ag r²SCAN+rVV10's error is 32%, which would miss. The 31 on bare oxides and graphite were 18% off, which passes (rev-vdW-DF2 was 29% off, and misses). The 20 prefactors of desorption were 1.5 decades off, mostly too high, which only just passes, but is no better than guessing one value for all. The 16 free-energy barriers to a first reaction on metals were 26% off, mostly too low, which misses (rev-vdW-DF2 was 26% off, mostly too low, and misses). The 14 free-energy barriers to a layer's decomposition on metals were 51% off, mostly too high, which misses, and is no better than guessing one value for all (rev-vdW-DF2 was 50% off, and misses). The worst was four times too high, in a perfect layer that left its fragments no free site, and 3 more layers gave no value. The 10 chances that a precursor reacts at a collision were 4.2 decades off, too high in 8, which misses, and is no better than guessing one value for all (rev-vdW-DF2 was 4.0 decades off, too high in 8, and misses). About half of those references are our estimates from the dose that saturates a face, whereas the calculation is for its best site. The 12 chances that H₂ or CH₄ reacts at a collision with a metal were 1.6 decades off, too high in 12, which passes (rev-vdW-DF2 was 1.0 decades off, too high in 10, and passes). The 43 full layers' densities were 27% off, which misses. On metals the outcome was right for 42 of 43 molecules that react on heating, and 18 of 27 that leave whole, which misses. Another 5 of its slowest cases hadn't ended. No rate was checked for a precursor of Mo, Ru or Hf, on a native oxide, or for any precursor on a layer. These are calculated steps on ideal slabs, and no forecast of whether or where a film grows, even where the methods agree. A rule that we built on such steps called 22 of 50 published cases of selective deposition rightly (44%), where always saying “no selectivity” gets 25."], "members": [{"member": "Si(100)-(2×1), with one H on each dimer atom", "note": "Our H-terminated Si(100) is taken to keep all its H, but a dimer's loss of H₂ costs only 2.2 eV on average in r²SCAN+rVV10. So a hot face has some bare dimers, whose reactions are left out, and can outweigh those that are given.", "r²SCAN+rVV10": 1.32, "rev-vdW-DF2": 1.2, "optB88-vdW": 1.34, "HSE06-D3(BJ)": 1.26}, {"member": "bare Cu(111)", "note": "Its binding on Cu(111) has these doubts. The lowest pose, at -2.20 eV in r²SCAN+rVV10, has one of the molecule's own bonds open. It isn't taken as the bound molecule, as a reaction's path opens such a bond on its way. That can be easy, and a molecule that settles in that pose is held more firmly, and may face higher barriers, than is given.", "r²SCAN+rVV10": -0.19, "rev-vdW-DF2": 0.48, "optB88-vdW": 0.59}, {"member": "bare Ru(0001)", "note": "Its binding on Ru(0001) has these doubts. The bound molecule has a bond far longer than in the gas (Ni–N, by 115%), so it's only loosely called whole. Its binding, and the barriers that count from it, are those of a molecule that has already opened or partly come apart.", "r²SCAN+rVV10": -1.51, "rev-vdW-DF2": -0.94, "optB88-vdW": -0.64}, {"member": "bare TiN(100)", "note": "Its binding on TiN(100) has these doubts. The bound molecule has a bond far longer than in the gas (Ni–N, by 83%), so it's only loosely called whole. Its binding, and the barriers that count from it, are those of a molecule that has already opened or partly come apart.", "r²SCAN+rVV10": -0.89, "rev-vdW-DF2": -0.73, "optB88-vdW": -0.71}], "agreement": {"margin": 0.05, "all methods": {"on_each_member's_sign": {"agree": 3, "disagree": 1}, "on_each_pair's_order": {"agree": 5, "disagree": 1}}, "rev-vdW-DF2 against r²SCAN+rVV10": {"on_each_member's_sign": {"agree": 3, "disagree": 1}, "on_each_pair's_order": {"agree": 6, "disagree": 0}, "mean_difference": 0.32, "mean_absolute_difference_as_percent_of_the_mean_size": 38.9, "mean_absolute_difference_in_changes_between_members_as_percent_of_their_mean_size": 30.3}, "optB88-vdW against r²SCAN+rVV10": {"on_each_member's_sign": {"agree": 3, "disagree": 1}, "on_each_pair's_order": {"agree": 5, "disagree": 1}, "mean_difference": 0.463, "mean_absolute_difference_as_percent_of_the_mean_size": 47.3, "mean_absolute_difference_in_changes_between_members_as_percent_of_their_mean_size": 34.3}}}]}